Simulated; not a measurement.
{"material": "amorphous SiO₂/largely crystalline HfO₂ with an oxide layer of 75% Ga and 25% Tl", "family": "dipole layers between amorphous silica and largely crystalline hafnia", "design": {"dopant": "Tl", "codopant": "Ga", "share": 75}, "added_cations_1e14_per_cm2": {"Ga": 5.44, "Tl": 1.81}, "method": "Learned potentials made this structure. NEP89 quenched the two films, and PET-MAD relaxed them, and then, with every mass set to 25 u, melted the middle of the stack at 5000 K, held it at 3200 K for 4.5 ps, cooled it to 1400 K in 9 ps and then to 100 K, and relaxed it. r²SCAN at 500 eV (PAW, Γ point, dipole correction) then relaxed it for up to 12 steps, towards 0.12 eV/Å. Atoms tagged 0 stayed where the potentials put them, and those tagged 2 moved as one body. The undoped stacks' and crystalline oxides' values were calculated beforehand in the DFT code, with the same PAW files. A threshold shift is the vacuum step of a blank, which is the same stack with a layer of HfO₂, less this stack's.", "check_against_measurements": "This method missed its check: for six elements, differences between mean shifts were 0.32 V off, where 0.25 was allowed and predicting no change gives 0.44. That supports a large change's direction, and not its size. The other quantities are unchecked. No measured shift was compared for Ga. No measured shift was compared for Tl.", "limits": "There is no silicon channel, gate metal or fixed charge, and the layer was put at the interface by hand. The potentials have no explicit long-range electrostatics. PET-MAD's energies favour large dipoles more than r²SCAN's do, so it probably exaggerates differences between layers. The slab's free faces can set its gap. The melt's height is fixed by an assumed volume for each oxide, which the added thickness mostly repeats.", "note": "This is one small glass. Its step scatters from glass to glass by 0.6 to 1.2 V, depending on the layer, so only the mean of many is a prediction. A state's shares are as the DFT code divides it among the atoms, and another division would give other shares.", "zero_of_the_shifts": "The blank only adds HfO₂ to HfO₂, which should shift nothing, yet its vacuum step lies 0.26 ± 0.05 V from that of the stack with no layer, for an unknown cause. So the zero of these shifts is unsure by about that much, and those from the blank were mostly more negative than the measured ones.", "threshold_shift_of_all_cells_V": {"mean": -0.435, "standard_error": 0.077, "cells": 125, "mean_from_the_stack_with_no_layer": -0.174}, "r2SCAN": {"vacuum_step_hafnia_less_silica_eV": -0.963, "slab_gap_eV": 3.893, "highest_filled_state_shares": {"O": 0.9, "Si": 0.05, "Hf": 0.01, "Ga": 0.01, "Tl": 0.03}, "lowest_empty_state_shares": {"O": 0.47, "Si": 0.01, "Hf": 0.25, "Ga": 0.02, "Tl": 0.25}, "threshold_shift_V": -0.828, "largest_force_left_eV_per_angstrom": 0.08, "dopants": {"Ga": {"effective_coordination_number": 4.12, "oxygen_bond_angstrom": 1.882, "share_of_its_oxygens_on_Si": 0.14, "share_of_its_oxygens_on_Hf": 0.86}, "Tl": {"effective_coordination_number": 4.9, "oxygen_bond_angstrom": 2.869, "share_of_its_oxygens_on_Si": 0.27, "share_of_its_oxygens_on_Hf": 0.64}}, "Si_O_Si_bridges": 45, "oxygens_on_one_Si": 5, "O_O_bonds": 0}, "structure_from_the_learned_potentials": {"cell_angstrom": [10.5, 10.5, 29.0], "elements": "O O Si O Si O Si O O O O Si O Si O O Si O O O O O O Si O O O O Si O O O Si Si Si O O Si O O Si O Si O O Si Si O O Si O Si Si O Si Si O O O O O O O O O O O Si O O Si Si Hf O O Hf O Hf Hf O O O O O O Hf O Hf O O O O O Hf Hf O Hf Hf O O Hf Hf O O Hf Hf Hf O O Hf O Hf O O O O O O Hf Hf O O O Hf O Hf O O O O O O O O O O O O Hf O O O Hf Hf O O O O Ga O O Ga Ga O Tl Ga Ga Ga O O Tl O", "tags": "111000110001001010101111110011110111101001001100010100001011100110110101222222112212222211212222122111211211212111222212121211211121111121121121111111111111111111", "positions_angstrom": [[7.807, 2.639, 10.361], [3.679, 5.445, 10.167], [0.5, 6.214, 11.059], [10.055, 2.446, 9.172], [4.059, 4.326, 6.222], [10.076, 6.903, 8.014], [3.302, 6.476, 11.39], [8.048, 0.998, 12.909], [9.13, 8.247, 6.135], [6.52, 6.773, 7.977], [8.006, 0.011, 6.067], [4.493, 9.12, 10.89], [5.602, 4.932, 6.156], [1.937, 6.441, 5.914], [1.088, 7.225, 9.933], [5.473, 0.71, 6.805], [6.81, 4.99, 12.478], [7.048, 4.171, 8.209], [7.584, 6.435, 12.396], [9.766, 10.467, 7.92], [8.997, 0.289, 10.356], [5.705, 8.278, 10.216], [4.387, 0.021, 10.048], [3.398, 1.245, 9.666], [3.983, 2.788, 9.91], [9.946, 7.082, 11.882], [3.003, 5.303, 5.376], [2.064, 6.485, 7.54], [8.992, 0.08, 11.952], [7.416, 3.501, 12.733], [1.699, 3.828, 9.362], [4.288, 6.433, 12.638], [3.913, 1.186, 6.649], [8.429, 7.569, 11.586], [7.066, 3.834, 9.801], [4.58, 9.613, 12.442], [1.834, 5.95, 11.934], [9.46, 9.825, 6.43], [6.375, 4.87, 10.835], [7.665, 1.368, 8.262], [1.809, 9.397, 6.172], [8.086, 7.601, 9.983], [6.841, 5.403, 7.154], [6.835, 9.361, 8.181], [8.415, 9.063, 12.227], [0.386, 3.39, 10.189], [6.793, 7.977, 9.036], [0.389, 10.054, 5.646], [3.007, 0.001, 5.939], [4.173, 0.43, 13.329], [3.948, 2.685, 5.93], [3.264, 4.162, 9.272], [1.074, 7.456, 8.375], [0.328, 6.162, 5.609], [9.141, 1.09, 8.936], [9.542, 6.713, 6.487], [0.11, 0.248, 12.363], [3.537, 4.511, 7.703], [2.691, 1.059, 12.812], [9.757, 3.956, 17.858], [10.235, 4.851, 10.569], [3.166, 1.264, 8.094], [1.465, 8.93, 7.734], [0.764, 2.677, 11.621], [3.293, 8.029, 10.844], [2.218, 7.992, 5.41], [6.854, 2.397, 14.999], [6.925, 2.084, 13.417], [8.254, 5.712, 6.374], [1.977, 0.855, 10.363], [6.946, 0.243, 7.311], [1.366, 1.168, 11.845], [9.917, 8.85, 23.186], [2.914, 2.353, 21.618], [8.163, 4.757, 23.613], [8.166, 0.943, 22.098], [9.912, 2.355, 21.615], [4.665, 0.943, 22.101], [2.936, 2.469, 19.552], [8.24, 1.238, 19.894], [2.914, 7.601, 21.601], [1.166, 9.995, 23.618], [6.387, 1.15, 18.068], [8.169, 9.999, 23.619], [9.916, 5.073, 21.798], [6.416, 8.852, 23.19], [6.414, 10.328, 21.809], [1.167, 6.188, 22.081], [4.637, 6.493, 20.039], [9.903, 1.232, 17.838], [4.662, 9.998, 23.624], [1.127, 1.185, 19.922], [9.921, 7.601, 21.598], [2.916, 3.606, 23.199], [6.415, 3.609, 23.194], [8.163, 2.313, 23.57], [4.688, 10.457, 18.343], [9.914, 3.607, 23.197], [9.917, 10.327, 21.803], [8.373, 4.776, 15.767], [4.647, 6.669, 14.601], [8.12, 5.469, 17.899], [4.667, 2.311, 23.574], [4.492, 3.709, 19.022], [6.36, 7.754, 19.508], [1.166, 0.942, 22.097], [9.816, 2.621, 19.432], [1.218, 6.42, 19.948], [1.165, 7.552, 23.557], [9.92, 7.823, 19.514], [1.166, 4.751, 23.615], [1.121, 5.227, 18.054], [1.364, 8.905, 19.651], [1.321, 3.652, 19.294], [6.416, 5.074, 21.793], [8.168, 7.559, 23.552], [6.411, 2.354, 21.614], [2.917, 5.071, 21.801], [2.985, 7.619, 19.469], [8.166, 6.192, 22.079], [6.194, 6.323, 18.115], [4.667, 4.755, 23.615], [8.196, 6.489, 19.835], [2.915, 8.85, 23.189], [8.325, 10.129, 16.159], [8.137, 10.392, 18.32], [1.161, 2.308, 23.571], [2.967, 1.197, 18.001], [8.049, 8.978, 19.74], [4.845, 5.079, 16.033], [6.417, 7.604, 21.6], [3.063, 9.188, 17.625], [1.067, 10.165, 16.136], [6.005, 5.103, 13.892], [6.699, 3.884, 17.573], [8.124, 3.766, 19.689], [4.669, 7.558, 23.552], [5.38, 1.518, 13.08], [6.44, 2.741, 19.309], [2.915, 10.326, 21.805], [10.117, 6.487, 18.001], [4.657, 1.241, 19.974], [4.666, 6.19, 22.08], [1.214, 10.354, 18.287], [2.98, 7.651, 15.081], [6.339, 9.167, 17.774], [9.938, 9.312, 18.168], [4.632, 9.002, 19.691], [4.716, 5.228, 17.91], [8.166, 7.214, 16.776], [0.98, 4.695, 16.087], [9.914, 0.585, 15.926], [7.168, 8.554, 16.14], [5.94, 8.051, 14.952], [10.103, 7.074, 15.139], [9.863, 3.708, 15.958], [2.736, 9.314, 15.708], [6.554, 4.109, 15.592], [2.991, 6.099, 18.005], [3.87, 0.048, 14.881], [2.54, 2.964, 15.074], [10.269, 2.158, 15.128]]}, "structure_after_r2SCAN": {"cell_angstrom": [10.5, 10.5, 29.0], "elements": "O O Si O Si O Si O O O O Si O Si O O Si O O O O O O Si O O O O Si O O O Si Si Si O O Si O O Si O Si O O Si Si O O Si O Si Si O Si Si O O O O O O O O O O O Si O O Si Si Hf O O Hf O Hf Hf O O O O O O Hf O Hf O O O O O Hf Hf O Hf Hf O O Hf Hf O O Hf Hf Hf O O Hf O Hf O O O O O O Hf Hf O O O Hf O Hf O O O O O O O O O O O O Hf O O O Hf Hf O O O O Ga O O Ga Ga O Tl Ga Ga Ga O O Tl O", "tags": "111000110001001010101111110011110111101001001100010100001011100110110101222222112212222211212222122111211211212111222212121211211121111121121121111111111111111111", "positions_angstrom": [[7.557, 2.519, 10.371], [3.662, 5.5, 10.122], [0.525, 6.219, 11.055], [10.055, 2.446, 9.172], [4.059, 4.326, 6.222], [10.076, 6.903, 8.014], [3.314, 6.55, 11.339], [8.206, 1.119, 12.858], [9.13, 8.247, 6.135], [6.52, 6.773, 7.977], [8.006, 0.011, 6.067], [4.523, 9.166, 10.849], [5.602, 4.932, 6.156], [1.937, 6.441, 5.914], [1.115, 7.216, 9.924], [5.473, 0.71, 6.805], [6.915, 5.087, 12.369], [7.048, 4.171, 8.209], [7.599, 6.558, 12.311], [9.766, 10.467, 7.92], [9.089, 0.312, 10.359], [5.695, 8.256, 10.199], [4.449, 0.052, 9.983], [3.438, 1.269, 9.654], [3.99, 2.824, 9.901], [9.985, 7.124, 11.853], [3.003, 5.303, 5.376], [2.064, 6.485, 7.54], [9.111, 0.138, 11.952], [7.658, 3.665, 12.626], [1.694, 3.846, 9.328], [4.361, 6.513, 12.525], [3.913, 1.186, 6.649], [8.488, 7.663, 11.546], [6.991, 3.794, 9.783], [4.682, 9.724, 12.368], [1.869, 5.986, 11.926], [9.46, 9.825, 6.43], [6.415, 4.937, 10.763], [7.665, 1.368, 8.262], [1.809, 9.397, 6.172], [8.128, 7.7, 9.951], [6.841, 5.403, 7.154], [6.835, 9.361, 8.181], [8.514, 9.135, 12.236], [0.401, 3.401, 10.175], [6.793, 7.977, 9.036], [0.389, 10.054, 5.646], [3.007, 0.001, 5.939], [4.38, 0.609, 13.19], [3.948, 2.685, 5.93], [3.258, 4.19, 9.267], [1.074, 7.456, 8.375], [0.328, 6.162, 5.609], [9.141, 1.09, 8.936], [9.542, 6.713, 6.487], [0.228, 0.276, 12.381], [3.537, 4.511, 7.703], [2.838, 1.17, 12.752], [10.057, 4.331, 17.443], [10.252, 4.857, 10.578], [3.166, 1.264, 8.094], [1.465, 8.93, 7.734], [0.822, 2.701, 11.594], [3.278, 8.121, 10.825], [2.218, 7.992, 5.41], [6.939, 2.557, 14.834], [7.087, 2.245, 13.262], [8.254, 5.712, 6.374], [2.029, 0.86, 10.358], [6.946, 0.243, 7.311], [1.466, 1.218, 11.845], [10.245, 9.198, 22.75], [3.241, 2.701, 21.181], [8.49, 5.105, 23.177], [8.494, 1.291, 21.662], [10.24, 2.703, 21.178], [4.992, 1.291, 21.665], [3.269, 2.813, 19.123], [8.578, 1.574, 19.457], [3.242, 7.949, 21.165], [1.493, 10.343, 23.182], [6.707, 1.495, 17.68], [8.496, 10.347, 23.182], [10.244, 5.421, 21.362], [6.744, 9.2, 22.754], [6.742, 10.676, 21.372], [1.495, 6.536, 21.645], [4.948, 6.802, 19.556], [10.223, 1.586, 17.403], [4.99, 10.346, 23.187], [1.457, 1.548, 19.499], [10.248, 7.949, 21.162], [3.244, 3.954, 22.763], [6.743, 3.957, 22.758], [8.491, 2.661, 23.134], [5.011, 10.821, 17.898], [10.242, 3.955, 22.76], [10.245, 10.675, 21.366], [8.584, 5.034, 15.359], [4.835, 6.856, 14.446], [8.453, 5.871, 17.41], [4.994, 2.659, 23.138], [4.837, 4.057, 18.723], [6.7, 8.131, 19.068], [1.493, 1.29, 21.66], [10.141, 2.986, 19.012], [1.51, 6.779, 19.52], [1.493, 7.9, 23.12], [10.242, 8.173, 19.09], [1.494, 5.099, 23.178], [1.43, 5.592, 17.622], [1.643, 9.283, 19.288], [1.667, 4.004, 18.829], [6.743, 5.422, 21.357], [8.496, 7.907, 23.116], [6.738, 2.702, 21.178], [3.245, 5.419, 21.364], [3.266, 8.031, 19.045], [8.494, 6.54, 21.643], [6.541, 6.713, 17.662], [4.995, 5.103, 23.178], [8.526, 6.845, 19.392], [3.243, 9.198, 22.752], [8.647, 10.451, 15.722], [8.453, 10.742, 17.87], [1.489, 2.656, 23.135], [3.292, 1.551, 17.56], [8.36, 9.34, 19.3], [5.034, 5.335, 15.889], [6.745, 7.952, 21.164], [3.31, 9.502, 17.313], [1.363, 10.508, 15.739], [6.046, 5.151, 13.729], [7.068, 4.22, 17.274], [8.486, 4.08, 19.376], [4.997, 7.906, 23.116], [5.56, 1.686, 12.827], [6.807, 3.07, 18.956], [3.243, 10.674, 21.369], [10.448, 6.867, 17.554], [4.963, 1.556, 19.546], [4.994, 6.538, 21.643], [1.504, 10.719, 17.896], [3.184, 7.901, 14.841], [6.663, 9.514, 17.325], [10.26, 9.657, 17.75], [4.972, 9.344, 19.248], [4.997, 5.666, 17.756], [8.523, 7.566, 16.283], [1.264, 5.058, 15.646], [10.226, 0.935, 15.497], [7.46, 8.876, 15.695], [6.15, 8.24, 14.653], [10.614, 7.564, 14.794], [10.147, 4.067, 15.528], [2.99, 9.581, 15.424], [6.751, 4.301, 15.385], [3.261, 6.511, 17.61], [4.226, 0.294, 14.77], [2.931, 3.436, 14.692], [10.548, 2.514, 14.705]]}, "run_times": ["melt and quench of 2 cells with the learned potential PET-MAD, 64 runs (162 atoms): 3,101 to 7,456 s each on 4 vCPUs (AMD EPYC, Intel Xeon).", "r²SCAN relaxation, 126 runs (162 atoms): 112 to 1,014 s each on 16 vCPUs (AMD EPYC, Intel Xeon).", "HSE06 single point, 4 runs (162 atoms): 435 to 557 s each on 16 vCPUs (AMD EPYC)."]}